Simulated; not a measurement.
{"formula": "CsNaB2Br8", "space_group": "P-3", "property": "electric field gradients and quadrupole couplings", "method": {"name": "r²SCAN+rVV10", "program": "dft", "known_error": "In our tests on 74 crystals, 83 quadrupole couplings of various elements lay typically 10% from the measured ones, and within 25% four times in five, though small ones can be far off."}, "notes": ["The gradients are for atoms at rest. Vzz is the tensor's principal value of largest size. A coupling is the size of eQVzz/h, for the isotope's tabulated quadrupole moment Q (Stone, IAEA, INDC(NDS)-0833, 2021). A site's number counts its element's sites in the structure's order.", "The remaining notes are on the crystal's structure and ground state.", "The gap of a halide in r²SCAN+rVV10 is typically 25 to 35% too narrow, by our tests."], "values": {"sites": {"Cs": {"Vzz_1e21_V_per_m2": 2.43, "asymmetry": 0.0, "isotope": "133Cs", "quadrupole_coupling_size_MHz": 0.201, "highest_NQR_line_MHz": 0.043}, "Na": {"Vzz_1e21_V_per_m2": -0.059, "asymmetry": 0.0, "isotope": "23Na", "quadrupole_coupling_size_MHz": 0.148, "highest_NQR_line_MHz": 0.074}, "B": {"Vzz_1e21_V_per_m2": -0.125, "asymmetry": 0.0, "isotope": "11B", "quadrupole_coupling_size_MHz": 0.123, "highest_NQR_line_MHz": 0.062}, "Br1": {"Vzz_1e21_V_per_m2": 48.3, "asymmetry": 0.0, "Vzz_axis": "along c (towards a neighbouring B)", "isotope": "79Br", "quadrupole_coupling_size_MHz": 360, "highest_NQR_line_MHz": 180}, "Br2": {"Vzz_1e21_V_per_m2": 47.0, "asymmetry": 0.07, "Vzz_axis": "towards a neighbouring B", "isotope": "79Br", "quadrupole_coupling_size_MHz": 351, "highest_NQR_line_MHz": 176}}}, "structure": {"cell": {"a": 6.465, "c": 9.554}, "sites": [["Cs", "1a", 0, 0, 0], ["Na", "1b", 0, 0, 0.5], ["B", "2d", "1/3", "2/3", 0.2449], ["Br", "2d", "1/3", "2/3", 0.0338], ["Br", "6g", 0.0249, 0.3814, 0.3134]], "relaxed_in": "r²SCAN+rVV10", "starting_structure": "a calculated one from the Alexandria database"}, "ground_state": {"method": "r²SCAN+rVV10", "program": "dft", "energy_above_hull_meV_per_atom": 5, "magnetic_order": "none"}, "notes_on_the_results": {"notes": ["By Löwdin's projections, Br1's p orbital along the axis of Vzz holds 1.40 electrons, and the two across it 1.87 each on average; Br2's p orbital along the axis of Vzz holds 1.42 electrons, and the two across it 1.91 each on average. These counts move charge from anions to cations, so they compare only between sites with like neighbours, and to about 0.03 electron. In our tests such counts followed large changes of a gradient, but not always those of about 10%."]}, "run_times": {"this_property": ["r²SCAN+rVV10 single point with electric field gradients (12 atoms, 150 k-points): 8 s on 16 vCPUs (Intel Xeon).", "r²SCAN+rVV10 single point (12 atoms, 150 k-points): 11 s on 16 vCPUs (Intel Xeon).", "Together these used 5.1 vCPU-minutes."]}}